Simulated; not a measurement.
{"formula": "Yb4Mg4Fe3H22", "space_group": "P-43m", "property": "Seebeck coefficient against doping and temperature", "of": {"carriers": "holes"}, "method": {"name": "Boltzmann equation at a constant relaxation time, on HSE06's bands with spin–orbit coupling", "program": "The DFT code and BoltzTraP2 26.3.1", "known_error": "In our tests on five undoped semimetals at 300 K, it had the wrong sign in two, and missed the measured coefficients by 8 to 79 μV/K, while it gave another, Fe₂VAl, a false gap of about 1 eV. In later tests with the DFT code on ScAs and WSi₂, whose bands overlap by over 1 eV, it had the right signs, and missed their small coefficients by up to 7 μV/K. In our tests on 16 doped crystals with gaps under 1 eV in r²SCAN, it missed 66 measured coefficients by 20 μV/K in the median, and nine in ten by under 70. Our tests had bands that were fitted to HSE06's levels at fewer k-points."}, "notes": ["Each mass is that of one parabolic band with as many holes and the same conductivity or Seebeck coefficient. Those are of the holes alone, and count the undoped crystal's own among them.", "While one sign of carrier conducts, the coefficient depends on how the relaxation time changes with energy, and not on its length. The second set of values has scattering in proportion to the density of states, which in doped crystals missed measurements by more, nearly always falling short, and sometimes had the wrong sign.", "The highest power factor is sought among the dopings of 10¹⁷ to 10²¹ per cm³ that give the coefficient the carriers' own sign, and leave the Fermi level within 0.5 eV of the gap.", "Doping only moves the Fermi level in the static crystal's bands, which is crude at 10²¹ per cm³. Phonon drag and polarons are left out, and whether the crystal can be so doped or so heated isn't calculated.", "The remaining notes are on the crystal's structure and ground state.", "r²SCAN binds trivalent Yb too weakly, by about 0.6 eV for each Yb atom beyond its usual error, and divalent YbCl₂ by 0.4, in our tests against measurement."], "caution": "Some of these results are doubtful; see the notes after them.", "values": {"net_doping_per_cm3": [1e+18, 1e+19, 1e+20, 1e+21], "seebeck_coefficient_microvolt_per_K": {"300 K": [956, 757, 559, 361], "600 K": [920, 796, 598, 400], "900 K": [-832, -802, 475, 406]}, "seebeck_coefficient_with_scattering_by_density_of_states_microvolt_per_K": {"300 K": [950, 752, 553, 356], "600 K": [null, 720, 621, 424], "900 K": [-742, -912, -861, 334]}, "conductivity_over_relaxation_time_1e18_per_ohm_m_s": {"300 K": [null, null, null, null], "600 K": [null, null, null, null], "900 K": [0.0078, 0.0012, null, null]}, "undoped_seebeck_coefficient_microvolt_per_K": {"900 K": -776}, "undoped_seebeck_coefficient_with_scattering_by_density_of_states_microvolt_per_K": {"900 K": -683}, "undoped_conductivity_over_relaxation_time_1e18_per_ohm_m_s": {"900 K": 0.015}, "undoped_carriers_of_each_sign_per_cm3": {"900 K": 6.8e+17}, "fermi_level_below_the_valence_band_top_eV": {"300 K": [-0.25, -0.19, -0.13, -0.07], "600 K": [-0.55, -0.43, -0.31, -0.19], "900 K": [-0.82, -0.66, -0.49, -0.31]}, "conductivity_mass_in_electron_masses": {"300 K": [null, null, null, null], "600 K": [null, null, null, null], "900 K": [null, null, null, null]}, "seebeck_mass_in_electron_masses": {"300 K": [36, 36, 36, 36], "600 K": [24, 24, 24, 24], "900 K": [17, 17, 17, 17]}, "highest_power_factor_over_relaxation_time_1e10_W_per_m_K2_s": {"300 K": null, "600 K": null, "900 K": null}, "doping_at_that_power_factor_per_cm3": {"300 K": null, "600 K": null, "900 K": null}, "seebeck_coefficient_at_that_power_factor_microvolt_per_K": {"300 K": null, "600 K": null, "900 K": null}, "gap_of_these_bands_eV": 1.34}, "structure": {"cell": {"a": 6.573}, "sites": [["Yb", "4e", 0.2078, 0.2078, 0.2078], ["Mg", "4e", 0.712, 0.712, 0.712], ["Fe", "3c", 0, 0.5, 0.5], ["H", "4e", 0.8745, 0.8745, 0.8745], ["H", "6g", 0.2382, 0.5, 0.5], ["H", "12h", 0.2597, 0.5, 0]], "relaxed_in": "r²SCAN", "starting_structure": "a calculated one from the Materials Project"}, "ground_state": {"method": "r²SCAN", "program": "dft", "energy_above_hull_meV_per_atom": 0, "magnetic_order": "none"}, "notes_on_the_results": {"notes": ["The holes are so heavy that they may hop rather than move in bands, which the calculation assumes.", "HSE06's levels were calculated at every k-point. A rough fit to them, from r²SCAN's bands, served only to choose the first of those k-points.", "The bands have a gap of 1.34 eV, against next to no gap or overlap in r²SCAN with spin–orbit coupling. HSE06 places f bands only roughly, so these results would be unreliable if the narrow f bands of Yb lay near a band edge, which this calculation doesn't tell.", "Within 0.3 eV of their top, the valence bands have maxima at Γ (one valley, shared by 2 bands), at R (one valley, 0.03 eV lower), at X (one valley, 0.03 eV lower), at R (one valley, shared by 6 bands, 0.04 eV lower) and further off at other points. Valleys with a barrier of under 15 meV between them count as one. Where two bands cross, the interpolation can make the crossing look like a valley.", "The holes are so heavy that their band is probably the f band of Yb, so these values are unreliable.", "The sums count the calculated bands' states within 1.2 eV of the band edges, with BoltzTraP2's limit on the Fermi function's argument (fd._FD_XMAX) set to 60. For the second set, our script finds the mean squared velocity at each energy in bins of 0.005 meV, on up to eight randomly shifted k-meshes.", "BoltzTraP2 interpolated the bands from 26 k-points that symmetry leaves distinct, and misses further points near the edges by about 1 meV. As a check, the sums were repeated with those further points in the interpolation, with other random shifts. That changes the given tables of Seebeck coefficients and conductivities by 7% or less, with a coefficient's size taken as at least 86 μV/K and at most 500. Any that it changes by over 10%, or doesn't give, is null, as is an axis's coefficient wherever its conductivity is. So is any mass or power factor that rests on one, or itself changes by over 10%, or whose best doping isn't settled.", "If the real crystal has a gap, even HSE06 may leave it too narrow or closed, since the structure was relaxed without one, which can move the bonds that set it.", "The undoped crystal's own electrons and holes change the coefficient by 10 μV/K or more up to 10¹⁸ per cm³ at 600 K and up to 10²⁰ at 900 K, and the second set's often at heavier doping and lower temperature too. Those values, of which some even have their sign reversed, hang on the gap, and on giving electrons and holes the same relaxation time.", "The undoped values hang on the gap, and the coefficient above all on the assumption that electrons and holes have the same relaxation time. At 300 and 600 K so few carriers cross the gap that they aren't given.", "The remaining notes are on the crystal's structure and ground state.", "r²SCAN puts ytterbium's filled 4f states too high, which often closes a gap. In that functional the crystal's electrons nearly fill whole bands, so the real one may well be a semiconductor."]}, "run_times": {"this_property": ["r²SCAN+SOC single point with band energies, 4 runs (33 atoms, 256 k-points): from 23 s (bands at 4 k-points) to 49 s (bands at 40 k-points) on 16 vCPUs (AMD EPYC), summing to 2.1 min.", "Gaussian-process model of a hybrid's correction to the bands, 3 runs: 1 to 2 s each on 4 vCPUs (AMD EPYC), summing to 5 s.", "HSE06+SOC single point with band energies, 7 runs (33 atoms, 3×3×3 k-mesh, light settings): from 3.6 min (bands at 6 k-points) to 67 min (bands at 25 k-points) on 32 vCPUs, summing to 2.2 h.", "BoltzTraP2, band interpolation and Boltzmann transport, 2 runs (33 atoms, 40 bands): 22 s (50 irreducible k-points) and 32 s (26 irreducible k-points) on 4 vCPUs (AMD EPYC).", "BoltzTraP2, band interpolation and search for valleys (33 atoms, 40 bands, 26 irreducible k-points): 4 s on 4 vCPUs (AMD EPYC).", "Together these used 72 vCPU-hours."]}}